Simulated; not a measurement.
{"material": "amorphous SiO₂/largely crystalline HfO₂ with an oxide layer of 75% Pm and 25% Pb", "family": "dipole layers between amorphous silica and largely crystalline hafnia", "design": {"dopant": "Pm", "codopant": "Pb", "share": 25}, "added_cations_1e14_per_cm2": {"Pb": 1.81, "Pm": 5.44}, "method": "Learned potentials made this structure. NEP89 quenched the two films, and PET-MAD relaxed them, and then, with every mass set to 25 u, melted the middle of the stack at 5000 K, held it at 3200 K for 4.5 ps, cooled it to 1400 K in 9 ps and then to 100 K, and relaxed it. r²SCAN in our DFT code at 500 eV (PAW, Γ point, dipole correction) then relaxed it for up to 12 steps, towards 0.12 eV/Å. Atoms tagged 0 stayed where the potentials put them, and those tagged 2 moved as one body. The undoped stacks' and crystalline oxides' values were calculated beforehand in our DFT code, with the same PAW files. A threshold shift is the vacuum step of a blank, which is the same stack with a layer of HfO₂, less this stack's. The learned potential is poor for open 4f shells, so it melted La in place of Pm, and only the DFT relaxation tells the two apart. There Pm is trivalent, with its 4f electrons held in the core, so their levels are left out of the gap.", "check_against_measurements": "This method missed its check: for six elements, differences between mean shifts were 0.32 V off, where 0.25 was allowed and predicting no change gives 0.44. That supports a large change's direction, and not its size. The other quantities are unchecked. No measured shift was compared for Pb. No measured shift was compared for Pm.", "limits": "There is no silicon channel, gate metal or fixed charge, and the layer was put at the interface by hand. The potentials have no explicit long-range electrostatics. PET-MAD's energies favour large dipoles more than r²SCAN's do, so it probably exaggerates differences between layers. The slab's free faces can set its gap. The melt's height is fixed by an assumed volume for each oxide, which the added thickness mostly repeats.", "note": "This is one small glass. Its step scatters from glass to glass by 0.6 to 1.2 V, depending on the layer, so only the mean of many is a prediction. A state's shares are as our DFT code divides it among the atoms, and another division would give other shares.", "caution": "Some of these results are doubtful; see the notes after them.", "zero_of_the_shifts": "The blank only adds HfO₂ to HfO₂, which should shift nothing, yet its vacuum step lies 0.26 ± 0.05 V from that of the stack with no layer, for an unknown cause. So the zero of these shifts is unsure by about that much, and those from the blank were mostly more negative than the measured ones.", "threshold_shift_of_all_cells_V": {"mean": -0.621, "standard_error": 0.069, "cells": 128, "mean_from_the_stack_with_no_layer": -0.356}, "r2SCAN": {"vacuum_step_hafnia_less_silica_eV": -0.432, "slab_gap_eV": 4.218, "highest_filled_state_shares": {"Si": 0.0, "O": 0.74, "Hf": 0.04, "Pm": 0.0, "Pb": 0.21}, "lowest_empty_state_shares": {"Si": 0.02, "O": 0.46, "Hf": 0.22, "Pm": 0.09, "Pb": 0.21}, "threshold_shift_V": -1.48, "largest_force_left_eV_per_angstrom": 1.919, "dopants": {"Pb": {"effective_coordination_number": 3.88, "oxygen_bond_angstrom": 2.382, "share_of_its_oxygens_on_Si": 0.5, "share_of_its_oxygens_on_Hf": 0.5}, "Pm": {"effective_coordination_number": 4.92, "oxygen_bond_angstrom": 2.371, "share_of_its_oxygens_on_Si": 0.69, "share_of_its_oxygens_on_Hf": 0.38}}, "Si_O_Si_bridges": 39, "oxygens_on_one_Si": 18, "O_O_bonds": 0}, "structure_from_the_learned_potentials": {"cell_angstrom": [10.5, 10.5, 30.0], "elements": "Si Si O O O O Si Si O Si Si Si O O Si O O O O O Si Si Si O Si Si O O Si Si O Si O O O O O Si Si O O O O O O O O O O O Si O Si O O O Si O O O Si O O O O O O O O Si Si O O O O O O O O Hf Hf O Hf Hf O O Hf O O Hf Hf O O O Hf O O O O O O O Hf O O Hf Hf Hf Hf O O Hf Hf O O O Hf Hf O O O O O O Hf O O Hf Hf O O O O Hf O O Hf O O O Hf O Hf O Pm Pb O O O O Pm Pm O O O O O O Pb Pm Pm Pm O", "tags": "0101000101110111110101010110000011101111000110111011010110100001100110101222221122222221122112121212111111122221122122211121221212122111112211111111111111111111111", "positions_angstrom": [[0.085, 1.847, 6.542], [1.217, 8.323, 9.62], [5.733, 1.923, 9.205], [8.912, 2.108, 16.673], [9.48, 2.924, 5.911], [9.494, 8.159, 6.482], [8.336, 3.964, 6.538], [2.453, 8.151, 13.679], [6.788, 7.422, 6.253], [3.719, 4.359, 11.465], [6.822, 1.422, 10.299], [10.496, 2.312, 16.201], [6.843, 3.628, 5.964], [0.054, 5.174, 12.262], [3.56, 9.336, 11.051], [3.412, 3.121, 12.466], [4.997, 5.246, 11.778], [5.956, 9.378, 13.51], [8.656, 5.58, 6.434], [8.271, 10.029, 12.508], [0.212, 9.227, 6.834], [9.225, 4.571, 11.497], [4.4, 2.756, 8.81], [8.278, 4.097, 12.668], [8.275, 7.118, 6.914], [8.28, 7.277, 10.131], [1.982, 9.408, 10.56], [4.267, 8.167, 5.471], [3.259, 9.254, 6.221], [3.869, 7.798, 8.59], [1.657, 8.867, 6.11], [5.261, 3.991, 6.225], [5.82, 5.545, 14.836], [8.601, 5.808, 10.629], [2.464, 5.462, 11.4], [4.216, 2.88, 5.6], [3.931, 0.338, 11.417], [1.784, 0.669, 14.443], [7.474, 9.744, 13.914], [3.659, 3.547, 10.0], [1.594, 2.156, 5.993], [10.28, 0.24, 6.346], [2.362, 7.375, 9.017], [4.442, 8.359, 10.044], [8.538, 5.904, 15.957], [8.092, 7.309, 8.535], [8.334, 1.637, 9.683], [3.185, 7.106, 14.624], [6.492, 1.982, 11.748], [3.715, 9.208, 7.792], [4.914, 4.558, 15.739], [7.055, 7.819, 11.166], [5.203, 6.975, 6.15], [7.403, 0.64, 14.776], [8.313, 3.641, 8.119], [9.056, 8.723, 10.373], [7.759, 9.363, 11.151], [0.012, 2.103, 8.144], [0.503, 7.171, 10.535], [4.516, 6.73, 7.59], [3.172, 1.799, 6.27], [5.078, 5.465, 5.525], [3.427, 1.845, 7.881], [1.22, 7.25, 13.048], [9.848, 3.582, 10.321], [3.462, 0.288, 5.714], [4.916, 3.97, 7.837], [0.082, 0.755, 19.804], [6.766, 10.28, 10.308], [9.313, 2.744, 9.012], [1.118, 6.261, 11.734], [0.502, 9.185, 8.452], [0.774, 8.768, 19.322], [4.389, 4.16, 22.716], [1.912, 2.405, 24.474], [4.722, 5.91, 24.528], [9.971, 2.402, 24.528], [1.913, 5.907, 24.475], [0.65, 0.921, 15.62], [5.258, 9.25, 17.891], [3.279, 9.407, 23.001], [7.161, 9.408, 24.472], [5.866, 7.656, 24.102], [0.615, 4.152, 24.103], [4.389, 0.658, 22.717], [1.861, 7.657, 22.515], [0.614, 7.653, 24.102], [2.813, 0.52, 18.482], [9.431, 9.767, 17.199], [0.617, 0.653, 24.104], [8.53, 9.406, 23.001], [5.538, 3.057, 15.388], [3.032, 7.349, 18.608], [9.641, 0.654, 22.716], [8.758, 7.795, 16.398], [7.112, 7.653, 22.515], [3.168, 1.232, 15.049], [1.912, 9.405, 24.474], [5.863, 9.558, 19.941], [7.163, 5.908, 24.475], [8.098, 3.849, 18.751], [0.301, 7.397, 16.303], [7.015, 4.026, 20.409], [8.447, 7.783, 18.734], [3.013, 4.256, 18.741], [9.46, 9.57, 19.235], [1.919, 4.267, 20.414], [3.278, 5.909, 23.001], [5.864, 0.656, 24.103], [4.721, 9.406, 24.528], [7.159, 2.405, 24.473], [2.066, 7.596, 20.366], [7.618, 0.447, 16.796], [9.972, 5.904, 24.526], [1.861, 4.156, 22.518], [10.485, 3.563, 15.188], [8.528, 2.403, 23.002], [8.529, 5.904, 23.001], [4.719, 2.409, 24.529], [8.099, 0.725, 18.888], [2.786, 2.384, 20.846], [1.238, 1.143, 13.051], [9.639, 4.152, 22.717], [8.307, 2.342, 20.9], [3.279, 2.408, 23.001], [7.111, 0.655, 22.517], [3.286, 4.44, 15.658], [5.864, 4.157, 24.104], [9.516, 2.394, 18.99], [7.109, 4.158, 22.518], [5.771, 0.774, 17.52], [1.862, 0.658, 22.516], [9.64, 7.655, 22.714], [7.001, 7.532, 20.223], [5.749, 7.392, 18.582], [3.263, 5.911, 20.854], [6.765, 0.78, 20.457], [0.661, 2.626, 17.632], [4.39, 7.658, 22.714], [9.971, 9.404, 24.528], [2.031, 0.617, 20.297], [8.273, 5.919, 20.788], [4.371, 5.828, 18.869], [5.812, 5.651, 20.291], [5.057, 1.498, 13.42], [9.709, 5.693, 18.873], [0.795, 6.071, 20.376], [3.492, 8.444, 12.444], [6.948, 9.033, 16.807], [5.767, 2.445, 20.156], [5.49, 7.007, 13.125], [3.751, 2.278, 17.306], [3.884, 9.142, 16.593], [8.288, 9.336, 20.874], [5.206, 4.776, 17.339], [2.952, 9.423, 20.907], [1.881, 9.482, 14.407], [0.126, 3.601, 20.029], [1.952, 1.713, 11.128], [1.314, 5.549, 15.228], [1.773, 9.123, 17.052], [7.932, 4.036, 14.935], [8.31, 8.54, 14.608]]}, "structure_after_r2SCAN": {"cell_angstrom": [10.5, 10.5, 30.0], "elements": "Si Si O O O O Si Si O Si Si Si O O Si O O O O O Si Si Si O Si Si O O Si Si O Si O O O O O Si Si O O O O O O O O O O O Si O Si O O O Si O O O Si O O O O O O O O Si Si O O O O O O O O Hf Hf O Hf Hf O O Hf O O Hf Hf O O O Hf O O O O O O O Hf O O Hf Hf Hf Hf O O Hf Hf O O O Hf Hf O O O O O O Hf O O Hf Hf O O O O Hf O O Hf O O O Hf O Hf O Pm Pb O O O O Pm Pm O O O O O O Pb Pm Pm Pm O", "tags": "0101000101110111110101010110000011101111000110111011010110100001100110101222221122222221122112121212111111122221122122211121221212122111112211111111111111111111111", "positions_angstrom": [[0.085, 1.847, 6.542], [1.214, 8.318, 9.615], [5.733, 1.923, 9.205], [9.14, 1.718, 16.41], [9.48, 2.924, 5.911], [9.494, 8.159, 6.482], [8.336, 3.964, 6.538], [2.637, 7.922, 13.613], [6.788, 7.422, 6.253], [3.753, 4.35, 11.444], [6.806, 1.39, 10.31], [10.695, 2.055, 16.014], [6.843, 3.628, 5.964], [0.106, 5.152, 12.256], [3.612, 9.303, 11.014], [3.426, 3.152, 12.499], [5.012, 5.274, 11.677], [6.014, 9.176, 13.473], [8.656, 5.58, 6.434], [8.324, 9.868, 12.494], [0.212, 9.227, 6.834], [9.288, 4.513, 11.486], [4.4, 2.756, 8.81], [8.394, 3.922, 12.635], [8.275, 7.118, 6.914], [8.295, 7.218, 10.128], [2.006, 9.361, 10.581], [4.267, 8.167, 5.471], [3.259, 9.254, 6.221], [3.869, 7.798, 8.59], [1.657, 8.867, 6.11], [5.261, 3.991, 6.225], [6.026, 5.139, 14.605], [8.63, 5.752, 10.642], [2.468, 5.411, 11.353], [4.216, 2.88, 5.6], [4.016, 0.319, 11.207], [2.241, 0.214, 14.71], [7.561, 9.404, 13.869], [3.64, 3.487, 10.016], [1.594, 2.156, 5.993], [10.28, 0.24, 6.346], [2.362, 7.375, 9.017], [4.474, 8.318, 10.018], [8.628, 5.431, 15.929], [8.092, 7.309, 8.535], [8.321, 1.671, 9.714], [3.427, 6.692, 14.267], [6.446, 1.873, 11.781], [3.715, 9.208, 7.792], [5.127, 4.136, 15.501], [7.062, 7.75, 11.139], [5.203, 6.975, 6.15], [7.628, 0.194, 14.825], [8.313, 3.641, 8.119], [9.073, 8.666, 10.343], [7.77, 9.291, 11.117], [0.012, 2.103, 8.144], [0.489, 7.12, 10.468], [4.516, 6.73, 7.59], [3.172, 1.799, 6.27], [5.078, 5.465, 5.525], [3.427, 1.845, 7.881], [1.311, 7.247, 12.939], [9.921, 3.575, 10.285], [3.462, 0.288, 5.714], [4.916, 3.97, 7.837], [0.82, -0.047, 19.487], [6.812, 10.246, 10.279], [9.313, 2.744, 9.012], [1.139, 6.244, 11.659], [0.502, 9.185, 8.452], [1.236, 7.864, 19.113], [5.041, 3.44, 22.608], [2.564, 1.684, 24.366], [5.373, 5.189, 24.42], [10.623, 1.682, 24.42], [2.564, 5.187, 24.366], [0.838, 0.721, 15.35], [5.659, 8.773, 17.9], [3.93, 8.686, 22.893], [7.813, 8.688, 24.364], [6.518, 6.935, 23.994], [1.266, 3.432, 23.995], [5.04, -0.063, 22.609], [2.513, 6.937, 22.407], [1.266, 6.933, 23.994], [3.659, -0.258, 18.43], [9.924, 9.131, 16.994], [1.269, -0.067, 23.995], [9.181, 8.685, 22.892], [5.729, 2.635, 15.102], [3.388, 6.498, 18.436], [10.293, -0.066, 22.608], [9.056, 7.28, 16.163], [7.763, 6.933, 22.407], [3.561, 0.731, 15.444], [2.564, 8.685, 24.366], [6.504, 8.929, 19.94], [7.815, 5.188, 24.367], [8.825, 3.23, 18.734], [0.662, 6.684, 15.994], [7.656, 3.397, 20.329], [8.915, 7.103, 18.539], [3.698, 3.464, 18.678], [10.02, 8.865, 19.027], [2.585, 3.515, 20.333], [3.929, 5.189, 22.893], [6.516, -0.064, 23.995], [5.372, 8.686, 24.419], [7.811, 1.685, 24.364], [2.55, 6.812, 20.261], [8.122, -0.085, 16.741], [10.624, 5.183, 24.417], [2.513, 3.436, 22.41], [10.647, 3.295, 14.98], [9.18, 1.683, 22.894], [9.18, 5.184, 22.892], [5.37, 1.689, 24.421], [8.744, 0.096, 18.789], [3.522, 1.641, 20.762], [2.458, 0.574, 13.127], [10.291, 3.432, 22.609], [8.948, 1.644, 20.82], [3.93, 1.688, 22.892], [7.763, -0.065, 22.408], [3.514, 4.141, 15.504], [6.515, 3.437, 23.996], [10.176, 1.716, 18.991], [7.76, 3.437, 22.41], [6.32, 0.287, 17.537], [2.513, -0.062, 22.408], [10.291, 6.935, 22.605], [7.554, 6.9, 20.094], [6.107, 6.876, 18.608], [3.882, 5.236, 20.728], [7.404, 0.148, 20.368], [0.912, 2.317, 17.432], [5.042, 6.938, 22.606], [10.623, 8.683, 24.419], [2.724, -0.091, 20.177], [8.866, 5.268, 20.691], [4.92, 5.188, 18.71], [6.439, 4.951, 20.042], [4.994, 1.197, 13.317], [10.264, 5.084, 18.644], [1.366, 5.226, 20.266], [3.613, 8.471, 12.432], [7.398, 8.516, 16.828], [6.421, 1.813, 20.071], [5.612, 6.82, 13.169], [4.498, 1.692, 17.312], [4.434, 8.273, 16.558], [8.969, 8.619, 20.736], [5.622, 4.234, 17.074], [3.493, 8.655, 20.77], [2.187, 9.026, 14.756], [0.897, 2.612, 20.134], [2.049, 1.674, 11.212], [1.619, 5.023, 14.728], [2.334, 8.035, 16.983], [8.067, 3.62, 14.824], [8.321, 8.057, 14.409]]}, "notes_on_the_results": {"known_limit": "Where our DFT code holds a lanthanide's 4f shell in the core, it uses pslibrary's PAW files with an added f projector. That projector was set by agreement with VASP, so a repeat in VASP isn't wholly independent. "}, "run_times": ["melt and quench of 2 cells with the learned potential PET-MAD, 64 runs (163 atoms): 2,333 to 4,987 s each on 4 vCPUs (AMD EPYC, Intel Xeon).", "r²SCAN relaxation in our DFT code, 128 runs (163 atoms): 156 to 1,598 s each on 16 vCPUs (AMD EPYC, Intel Xeon).", "HSE06 single point in our DFT code, 4 runs (163 atoms): 1,265 to 1,348 s each on 16 vCPUs (AMD EPYC, Intel Xeon)."]}